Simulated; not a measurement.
{"formula": "Zr", "space_group": "P6_3/mmc", "property": "the elastic constants, and the bulk, shear and Young's moduli", "method": {"name": "small strains, starting from the crystal as relaxed in rVV10", "program": "VASP 6.6.1", "run_in": "rVV10", "as_run": ["VASP strained the relaxed crystal, in rVV10."], "in_general": "The cell is strained slightly along each independent direction, its atoms are relaxed, and the elastic constants are read from the stresses, in the ground state's own method and magnetic order. The moduli are Hill's means for a dense polycrystal at 0 K. They say how a perfect crystal gives at first, and nothing of when it yields or breaks. Our DFT code, VASP or ABINIT gives the forces and stresses, and our own scripts fit the constants to them. Outside our DFT code they also relax the atoms, and they correct VASP's stress for its cutoff."}, "notes": ["VASP strained the relaxed crystal, in rVV10."], "values": {"bulk_modulus_in_GPa": 96, "shear_modulus_in_GPa": 36, "Young's_modulus_in_GPa": 95}, "structure": {"cell": {"a": 3.247, "c": 5.197}, "sites": [["Zr", "2c", "1/3", "2/3", 0.25]], "relaxed_in": "rVV10", "starting_structure": "a measured one from the Crystallography Open Database"}, "notes_on_the_results": {"notes": ["Elastic constants in GPa (atoms relaxed under strains of about 2%, x along a and y in the plane of a and b): C₁₁ = 148, C₁₂ = 66.3, C₁₃ = 66.6, C₃₃ = 168, C₄₄ = 26.9.", "A polycrystal, by Hill's mean: bulk modulus 95.6 GPa, shear modulus 35.5 GPa, Young's modulus 94.8 GPa, Poisson's ratio 0.33."]}, "run_times": {"this_calculation": ["The learned potential PET-OMat, finite-difference Hessian to precondition DFT's relaxation, 4 runs (2 atoms): 1 to 13 s each on 4 vCPUs (AMD EPYC), summing to 27 s.", "VASP, rVV10 relaxation in a fixed cell for the elastic constants, 4 runs (2 atoms, 10,000 k-points): from 79 s (1 step) to 16 min (4 steps) on 16 vCPUs, summing to 30 min.", "Together these used 8.1 vCPU-hours."]}}